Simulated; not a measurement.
{"formula": "MgCuIn", "space_group": "Pnma", "property": "plasma frequency and Fermi velocity", "method": {"name": "r²SCAN", "program": "The DFT code and BoltzTraP2 26.3.1", "known_error": "In our tests on 28 metals, its plasma frequencies missed the measured ones by 13% in the median and were mostly too high, most of all in the magnets Fe and FeSn, at 1.7 and 2.6 times the measured."}, "notes": ["BoltzTraP2 interpolated the bands from 1038 irreducible k-points. The sums over the Fermi surface are at 300 K, without spin–orbit coupling. The plasma frequency is Drude's, unscreened. All electrons are taken to have one mean free path λ, which isn't calculated. Correlations that make electrons heavier are left out."], "structure": {"cell": {"a": 8.538, "b": 4.343, "c": 6.346}, "sites": [["Mg", "4c", 0.1151, 0.25, 0.2165], ["Cu", "4c", 0.393, 0.25, 0.9903], ["In", "4c", 0.1455, 0.25, 0.7405]], "relaxed_in": "r²SCAN", "starting_structure": "a calculated one from the Alexandria database"}, "values": {"plasma_frequency_eV": 5.7, "rms_fermi_velocity_1e5_m_per_s": 8.83, "resistivity_times_mean_free_path_1e-16_ohm_m2": 14.1, "lowest_plasma_frequency_eV": 5.3, "highest_plasma_frequency_eV": 5.93, "resistivity_times_mean_free_path_along_best_axis_1e-16_ohm_m2": 12.5, "resistivity_times_mean_free_path_along_worst_axis_1e-16_ohm_m2": 17.3}, "ground_state": {"method": "r²SCAN", "program": "dft", "energy_above_hull_meV_per_atom": 24, "magnetic_order": "none"}, "notes_on_the_results": {"notes": ["The plasma frequency is 5.93 eV along b, 5.83 along c and 5.30 along a, with a root mean square of 5.70. On their own k-mesh, these sums have 0.31 states per eV and atom at the Fermi level.", "The resistivity times λ is 12.5 × 10⁻¹⁶ Ω m² along b, 13.4 along c and 17.3 along a, with a harmonic mean of 14.1."]}, "run_times": {"this_property": ["r²SCAN single point with band energies, 7 runs (12 atoms, 200 k-points): from 8 s (bands at 69 k-points) to 46 s (bands at 320 k-points) on 16 vCPUs, summing to 3.3 min.", "BoltzTraP2, band interpolation and Boltzmann transport, 4 runs (12 atoms, 10 bands): from 8 s (69 irreducible k-points) to 20 s (1,038 irreducible k-points) on 4 vCPUs (Intel Xeon), summing to 55 s.", "Together these used 56 vCPU-minutes."]}}